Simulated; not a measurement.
{"formula": "Cs3(B12Cl12)I", "space_group": "R-3m", "property": "electric field gradients and quadrupole couplings", "method": {"name": "r²SCAN", "program": "dft", "known_error": "In our tests on 74 crystals, 83 quadrupole couplings of various elements lay typically 10% from the measured ones, and within 25% four times in five, though small ones can be far off."}, "notes": ["The gradients are for atoms at rest. Vzz is the tensor's principal value of largest size. A coupling is the size of eQVzz/h, for the isotope's tabulated quadrupole moment Q (Stone, IAEA, INDC(NDS)-0833, 2021). A site's number counts its element's sites in the structure's order.", "Spin–orbit coupling is left out, which can move the gradients at and beside I. In our tests it moved some heavy elements' by next to nothing, and Bi's in Bi₂Se₃ by over half.", "The remaining notes are on the crystal's structure and ground state.", "The gap in r²SCAN is typically 20 to 30% too narrow, by our tests.", "With spin–orbit coupling a gap in r²SCAN is usually too narrow, so it needn't be nearer the real one than the gap without."], "structure": {"cell": {"a": 12.834, "c": 14.193}, "sites": [["Cs", "9d", 0.5, 0, 0.5], ["B", "18h", 0.0462, 0.9538, 0.4057], ["B", "18h", 0.0751, 0.9249, 0.5227], ["I", "3a", 0, 0, 0], ["Cl", "18h", 0.0923, 0.9077, 0.3027], ["Cl", "18h", 0.1537, 0.8463, 0.5531]], "relaxed_in": "r²SCAN", "starting_structure": "a guess, made by putting other elements into another crystal's structure, and relaxing or resizing it with learned potentials"}, "values": {"sites": {"Cs": {"Vzz_1e21_V_per_m2": -2.98, "asymmetry": 0.13, "isotope": "133Cs", "quadrupole_coupling_size_MHz": 0.247, "highest_NQR_line_MHz": 0.053}, "B1": {"Vzz_1e21_V_per_m2": 0.71, "asymmetry": 0.01, "isotope": "11B", "quadrupole_coupling_size_MHz": 0.694, "highest_NQR_line_MHz": 0.347}, "B2": {"Vzz_1e21_V_per_m2": 0.82, "asymmetry": 0.17, "isotope": "11B", "quadrupole_coupling_size_MHz": 0.802, "highest_NQR_line_MHz": 0.403}, "I": {"Vzz_1e21_V_per_m2": -4.11, "asymmetry": 0.0, "isotope": "127I", "quadrupole_coupling_size_MHz": 68.3, "highest_NQR_line_MHz": 20.5}, "Cl1": {"Vzz_1e21_V_per_m2": 23.9, "asymmetry": 0.12, "Vzz_axis": "towards a neighbouring B", "isotope": "35Cl", "quadrupole_coupling_size_MHz": 47.1, "highest_NQR_line_MHz": 23.6}, "Cl2": {"Vzz_1e21_V_per_m2": 23.7, "asymmetry": 0.05, "Vzz_axis": "towards a neighbouring B", "isotope": "35Cl", "quadrupole_coupling_size_MHz": 46.9, "highest_NQR_line_MHz": 23.5}}}, "ground_state": {"method": "r²SCAN", "program": "dft", "energy_above_hull_meV_per_atom": 9, "magnetic_order": "none"}, "notes_on_the_results": {"notes": ["By Löwdin's projections, Cl1's p orbital along the axis of Vzz holds 1.44 electrons, and the two across it 1.90 each on average; Cl2's p orbital along the axis of Vzz holds 1.44 electrons, and the two across it 1.90 each on average. These counts move charge from anions to cations, so they compare only between sites with like neighbours, and to about 0.03 electron. In our tests such counts followed large changes of a gradient, but not always those of about 10%."]}, "run_times": {"this_property": ["r²SCAN single point with electric field gradients (28 atoms, 54 k-points): 28 s on 4 vCPUs (Intel Xeon).", "r²SCAN single point (28 atoms, 54 k-points): 56 s on 4 vCPUs (Intel Xeon).", "Together these used 5.6 vCPU-minutes."]}}